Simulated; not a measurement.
{"formula": "TiCo6Al", "space_group": "P4/mmm", "property": "magnetic moments under pressure", "method": {"name": "r²SCAN, from cells of slightly less and more volume with the shape and atoms relaxed, at 0 K", "program": "dft", "known_error": "In our tests of r²SCAN on three strongly magnetic metals, the net moment's fall with pressure was within 12% of the measured one in two of them, but three times too small in YFe₂, and in 29 crystals whose d ln m/d ln V was 1 or more, another meta-GGA found no magnetic order in half, and typically differed by a factor of two in the rest."}, "notes": ["The remaining notes are on the crystal's structure and ground state.", "r²SCAN puts the magnetic metals Cr, Fe and Co too low in energy beside many of their compounds, so one that has been made can seem unstable, most of all where that element is among its competing phases.", "r²SCAN can give a metal moments that are too large, or that the real one lacks, and can choose the wrong order."], "values": {"log_moment_slope_with_log_volume": 0.84, "hydrostatic_bulk_modulus_GPa": 185}, "structure": {"cell": {"a": 3.603, "c": 7.093}, "sites": [["Ti", "1a", 0, 0, 0], ["Co", "1c", 0.5, 0.5, 0], ["Co", "1d", 0.5, 0.5, 0.5], ["Co", "4i", 0, 0.5, 0.2537], ["Al", "1b", 0, 0, 0.5]], "relaxed_in": "r²SCAN", "starting_structure": "a guess, made by putting other elements into another crystal's structure, and relaxing or resizing it with learned potentials"}, "ground_state": {"method": "r²SCAN", "program": "dft", "energy_above_hull_meV_per_atom": 142, "magnetic_order": "ferrimagnetic"}, "notes_on_the_results": {"notes": ["With 2% less and more volume (steps of 0.02 in ln V), and the shape and atoms relaxed, in the same magnetic order, the pressure changes by +3.87 and −3.55 GPa, which is a bulk modulus of 185 GPa. Each 1% of volume changes a by 0.31% and c by 0.39%.", "The integral of the spin density's size, which is 1.30 μB per atom, changes by −1.67% when squeezed and by +1.70% when stretched, so d ln m/d ln V is 0.84. The net moment changes by −0.061 and +0.060 μB per formula unit."]}, "run_times": {"this_property": ["r²SCAN relaxation in a fixed cell, 7 runs (8 atoms, 968 k-points, spin-polarised): from 14 s (1 step) to 30 s (3 steps) on 16 vCPUs (Intel Xeon), summing to 2.6 min."]}}